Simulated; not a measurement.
{"formula": "Pt3Si", "space_group": "P2_1/m", "property": "orbital make-up of the electronic states", "method": {"name": "r²SCAN, with Löwdin's projections of the states", "program": "our DFT code", "known_error": "In our tests on 61 crystals, our DFT code and VASP agreed within 0.05 eV on a centre and 1 point on a share nine times in ten, but another choice of orbitals often changes a share by 10 to 60% of itself, and typically moves a centre by 0.1 eV, or by 0.3 for an early metal's d and 0.7 for a metal's p."}, "notes": ["Our DFT code projects the states on free atoms' orbitals, made orthogonal by Löwdin's method, and our own script averages over energy, so counts and shares are approximate.", "A shell's centre is the mean energy of the middle 80% of its filled states, over all its element's atoms, and its marks are the means around their 10% and 90% points. Its count includes its share of the bonds, so a formally empty shell has one too.", "Energies are from the Fermi level, and states are counted down to −12 eV, or −17 for Si 3p. A shell may have gaps between its marks, so its centre is a mean and needn't be a level. Weight in a distant band can pull a mark far out, and the centre too.", "Densities of states are of both spins, and are converged to about 5%, except beside narrow peaks and in dips. Those at the Fermi level are averaged over about 0.1 eV, so beside a steep edge they take in its tail.", "The rest of the states lies in shells that aren't named, such as most elements' outer s, or in no orbital, as between the atoms. Most metals' empty p shells aren't projected on, so their neighbours' counts and shares take in part of that weight.", "These states are calculated without spin–orbit coupling, which would split Pt 5d."], "caution": "The crystal's structure or ground state is in some doubt; see the notes after the results.", "structure": {"cell": {"a": 5.524, "b": 3.6, "c": 6.224, "beta": 104}, "sites": [["Pt", "2e", 0.0712, 0.25, 0.3108], ["Pt", "2e", 0.281, 0.25, 0.9343], ["Pt", "2e", 0.6096, 0.25, 0.3793], ["Si", "2e", 0.6856, 0.25, 0.7939]], "relaxed_in": "r²SCAN", "starting_structure": "a calculated one from the Alexandria database"}, "values": {"filled_shells": {"Pt 5d": {"electrons_per_atom": 9.0, "centre_eV": -3.63, "lower_mark_eV": -6.4, "upper_mark_eV": -1.2}, "Si 3p": {"electrons_per_atom": 2.7, "centre_eV": -5.68, "lower_mark_eV": -8.0, "upper_mark_eV": -1.7}}, "states_at_the_fermi_level_per_eV_per_atom": 0.35, "mean_states_per_eV_per_atom_in_ranges_from_the_fermi_level": {"−1.5 to 0 eV": 0.69, "−0.3 to 0 eV": 0.41, "0 to 0.3 eV": 0.33, "0 to 1.5 eV": 0.31}, "shares_at_the_fermi_level_percent": {"Pt 5d": 65, "Si 3p": 14, "the rest": 21}, "states_at_the_fermi_level_per_eV_per_atom_of_its_element": {"Pt 5d": 0.3, "Si 3p": 0.2}}, "ground_state": {"method": "r²SCAN", "program": "our DFT code", "energy_above_hull_meV_per_atom": 121, "magnetic_order": "none"}, "notes_on_the_results": {"notes": ["Within 1.5 eV of the Fermi level the density of states, per eV and atom and averaged over about 0.1 eV, is highest (0.99) at −0.70 eV. It stays above half of that from −0.93 to −0.28 eV. Within 1.5 eV of the Fermi level it is lowest (0.23) at +1.40 eV.", "The remaining notes are on the crystal's structure and ground state.", "Another structure of this formula, one from the Materials Project in space group Pnma, lies 50 meV per atom below the crystal."]}, "run_times": {"this_property": ["Our DFT code, r²SCAN single point with density of states (8 atoms, 420 k-points, 2,376-point k-mesh for the density of states): 34 s on 16 vCPUs (Intel Xeon)."]}}